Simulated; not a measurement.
{"formula": "NbB2", "space_group": "P6/mmm", "property": "phonon spectrum", "method": {"name": "harmonic phonons by finite displacements in r²SCAN", "program": "The DFT code for the forces and phonopy 4.13 for the interpolation, with our own scripts for the force constants and sums", "known_error": "In our tests on crystals that r²SCAN makes metals without moments, the entropy at 298 K was typically 2% from the measured one and at worst 13% too low (13 crystals), the highest optical frequency at Γ, without any longitudinal shift, typically 4% and at worst 14% (14), and the zone's boundary wasn't tested."}, "notes": ["The force constants are from frozen waves at 12 distinct wavevectors, on a superlattice that is at least 12 Å across.", "The electrons are smeared by 0.15 eV, which weakens any anomaly that comes from the Fermi surface.", "The sums over the modes are given whether or not the crystal survives to each temperature, and leave out anharmonicity, thermal expansion and the electrons' part.", "The k-points can move a metal's low modes far: in our tests a denser mesh raised one by half in one metal, and made a large imaginary one real in another.", "An instability that the Fermi surface causes between the calculated wavevectors could be missed, as could a weak one to a uniform strain.", "The Debye temperature is that of a Debye spectrum with the same mean frequency, and can lie far from the usual one, which rests on the sound waves.", "The dispersion's lines are in the reciprocal axes of the conventional cell, and run from Γ up to the wave that doubles the primitive cell. A point with * is interpolated, which is least sure for the lowest branches, and can make a real mode imaginary."], "structure": {"cell": {"a": 3.103, "c": 3.322}, "sites": [["Nb", "1a", 0, 0, 0], ["B", "2d", "1/3", "2/3", 0.5]], "relaxed_in": "r²SCAN", "starting_structure": "a calculated one from the Materials Project"}, "values": {"has_imaginary_modes": false, "highest_frequency_cm-1": 813, "optical_frequencies_at_gamma_cm-1": [427, 427, 477, 549, 801, 801], "frequencies_at_zone_boundary_cm-1": {"L": [154, 167, 195, 494, 530, 589, 708, 725, 766], "A": [160, 160, 193, 424, 424, 555, 569, 778, 778], "M": [190, 198, 198, 487, 517, 523, 708, 753, 757]}, "dispersion_cm-1": {"(ζ, 0, 0)": {"ζ = 0": [0, 0, 0, 427, 427, 477, 549, 801, 801], "ζ = 1/8*": [83, 92, 143, 439, 458, 478, 539, 789, 790], "ζ = 1/4": [144, 160, 216, 468, 482, 523, 546, 769, 774], "ζ = 3/8*": [179, 191, 213, 485, 501, 520, 651, 759, 765], "ζ = 1/2": [190, 198, 198, 487, 517, 523, 708, 753, 757]}, "(ζ, ζ, 0)": {"ζ = 0": [0, 0, 0, 427, 427, 477, 549, 801, 801], "ζ = 1/6*": [156, 183, 221, 486, 487, 514, 573, 766, 773], "ζ = 1/4": [184, 218, 220, 496, 499, 549, 663, 741, 794], "ζ = 1/3*": [190, 226, 226, 495, 495, 591, 703, 703, 813], "ζ = 1/2": [190, 198, 198, 487, 517, 523, 708, 753, 757]}, "(0, 0, ζ)": {"ζ = 0": [0, 0, 0, 427, 427, 477, 549, 801, 801], "ζ = 1/8*": [67, 67, 89, 423, 423, 485, 542, 792, 792], "ζ = 1/4": [120, 120, 153, 418, 418, 510, 539, 778, 778], "ζ = 3/8*": [151, 151, 185, 420, 420, 541, 557, 775, 775], "ζ = 1/2": [160, 160, 193, 424, 424, 555, 569, 778, 778]}}, "density_of_states": {"bin_width_cm-1": 50, "percent_of_modes": [0, 1, 4, 14, 15, 0, 0, 0, 2, 9, 18, 9, 3, 4, 4, 18, 0]}, "mean_frequency_cm-1": 473, "mean_frequency_by_element_cm-1": {"Nb": 197, "B": 610}, "debye_temperature_of_the_mean_frequency_K": 907, "widest_gap_cm-1": 183, "branch_groups": [{"branches": 3, "range_cm-1": [0, 235], "kinetic_energy_percent": {"Nb": 97}}, {"branches": 6, "range_cm-1": [418, 813], "kinetic_energy_percent": {"B": 99}}], "zero_point_energy_meV_per_atom": 87.9, "vibrational_free_energy_meV_per_atom": {"50 K": 88, "100 K": 87, "200 K": 82, "298 K": 71, "600 K": 6, "1000 K": -132}, "vibrational_entropy_J_per_K_mol_atoms": {"50 K": 0.4, "100 K": 2.4, "200 K": 7.9, "298 K": 13.5, "600 K": 27.1, "1000 K": 38.9}, "isochoric_heat_capacity_J_per_K_mol_atoms": {"50 K": 1.3, "100 K": 5.0, "200 K": 11.5, "298 K": 16.2, "600 K": 22.0, "1000 K": 23.8}, "isochoric_specific_heat_at_298_K_J_per_g_K": 0.425, "mean_on_site_force_constant_N_per_m": {"Nb": 234, "B": 248}, "rms_displacement_along_one_axis_at_298_K_Å": {"Nb": 0.051, "B": 0.059}, "rms_displacement_along_one_axis_at_0_K_Å": {"Nb": 0.031, "B": 0.052}, "rms_displacement_by_axis_at_298_K_Å": {"Nb": {"c": 0.056, "perpendicular to c": 0.048}, "B": {"c": 0.065, "perpendicular to c": 0.057}}}, "measured": ["Measured: Debye temperature 606 K (calorimetric, low-temperature heat capacity).", "Measured: Debye temperature 701 K.", "Measured: heat capacity 47.78 J/(mol K).", "Measured: heat capacity 48 J/(mol K) (hexagonal).", "Measured: standard entropy 37.7 J/(mol K) (298 K).", "Measured: standard entropy 12.5 J/(K·mol of atoms) (hexagonal, 298 K).", "Measured: standard entropy 38.1 J/(mol K) (298.15 K, low-temperature heat capacity)."], "ground_state": {"method": "r²SCAN", "program": "dft", "energy_above_hull_meV_per_atom": 0, "magnetic_order": "none"}, "notes_on_the_results": {"notes": ["The zone's boundary is listed only where a wave doubles the cell. The softest mode there has 100% of its kinetic energy on Nb, and moves the atoms mostly perpendicular to c. Nb moves furthest."]}, "run_times": {"this_property": ["r²SCAN single point (3 atoms, 20×20×20 k-mesh): 6 s on 4 vCPUs (AMD EPYC).", "r²SCAN single point, 26 runs: from 7 s (3 atoms, 20×20×20 k-mesh) to 75 s (12 atoms, 2,000 k-points) on 16 vCPUs, summing to 13 min.", "phonopy, phonon spectrum and thermal properties from given force constants (3 atoms): 2 s on 4 vCPUs (Intel Xeon).", "phonopy, phonon density of states from given force constants (3 atoms): 2 s on 4 vCPUs (Intel Xeon).", "phonopy, phonon dispersion from given force constants (3 atoms): 1 s on 4 vCPUs (Intel Xeon).", "Together these used 3.6 vCPU-hours."]}}